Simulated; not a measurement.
{"formula": "MnCl2", "space_group": "R-3m", "property": "relaxed structure and ground state", "method": {"name": "PBEsol", "program": "dft", "in_general": "The crystal is relaxed with density functional theory in a plane-wave PAW code, using PBEsol, a GGA functional, with spin. DFT starts from a learned potential's guess (PET-MAD or PET-OMat) where that lies near the starting structure, and from the starting structure too where the guess goes far. A few collinear magnetic orders are tried wherever a moment survives, and the relaxation keeps the starting symmetry unless such an order lowers it. All this is at 0 K, for perfectly ordered crystals, without zero-point energy, spin–orbit coupling, a Hubbard U or long-range dispersion forces."}, "caution": "Some of these results are doubtful; see the notes after them.", "structure": {"cell": {"a": 3.611, "c": 18.782}, "sites": [["Mn", "3a", 0, 0, 0], ["Cl", "6c", 0, 0, 0.2597]], "relaxed_in": "PBEsol", "starting_structure": "a calculated one from the Alexandria database", "before_relaxation": {"space_group": "R-3m", "cell": {"a": 3.71, "c": 19.604}, "sites": [["Mn", "3a", 0, 0, 0], ["Cl", "6c", 0, 0, 0.263]]}}, "values": {"volume_Å3_per_atom": 23.57, "density_g_per_cm3": 2.95, "formation_energy_eV_per_atom": -1.04, "band_gap_eV": 1.94, "least_direct_gap_eV": 1.96, "magnetic_order": "antiferromagnetic", "net_spin_moment_μB_per_formula_unit": 0.0, "largest_atomic_spin_moment_μB": 4.28}, "notes_on_the_results": {"notes": ["Relaxed MnCl₂: space group R-3m, 3 atoms in the primitive cell, 23.57 Å³ per atom, 2.95 g/cm³", "Neighbours: Mn has 6 Cl at 2.50 Å [MnCl₆ octahedron]. Cl has 3 Mn at 2.50 Å. The shortest Mn–Mn distance is 3.61 Å.", "The strongest bonds, judged by their lengths, form layers, and the shortest contact between those is Cl–Cl at 4.07 Å.", "Formation energy: −1.040 eV per atom, from α-Mn (space group I-43m, taken as ferrimagnetic, unlike the real metal) and Cl₂ molecules.", "Magnetism: antiferromagnetic, with no net moment. Spins are opposed in 2/3 of the Mn–Mn pairs at 3.61 Å. The spins form (110) layers 1.8 Å apart, two up and two down. The moments within atomic spheres, whose radii are about 0.4 of each atom's shortest bond and so grow with it, are Mn ±4.28, Cl ±0.04 μB.", "This is the lowest state found from seven collinear starts. On the structure relaxed from parallel spins, rougher runs with fewer k-points give the states these energies in meV per Mn, by the share of Mn–Mn pairs that are opposed: this order (2/3 at 3.64 Å, 1/3 at 6.30 Å and 1/3 at 6.62 Å), −24; 2/3 at 3.64 Å, 1/3 at 6.30 Å and 2/3 at 6.62 Å, −24; 2/3 at 3.64 Å, 2/3 at 6.30 Å and 1/3 at 6.62 Å, −22; 2/3 at 3.64 Å, 2/3 at 6.30 Å and 2/3 at 6.62 Å, −22; parallel, 0. With each relaxed and with the full k-points, this state lies 26 meV per Mn below parallel spins. The list leaves out further states, from −13.9 up.", "By our own fit to the orders' energies, the Mn–Mn pairs at 3.64 Å favour opposed spins, yet this order has 1/3 of them parallel. So a non-collinear order, which this search leaves out, is likely to be lower.", "This order strains the crystal by up to 0.2% and shifts atoms by up to 0.04 Å, which is averaged out in the structure above. Before that averaging, Mn has 6 Cl (2 at 2.49, 2 at 2.50 and 2 at 2.52 Å).", "Band gap (PBEsol): 1.94 eV, indirect. The least direct gap is 1.96 eV. That is in the zone of the magnetic cell, which is 4 times as large as the crystal's primitive cell and folds its bands."]}, "run_times": {"this_calculation": ["The learned potential PET-OMat, first guess at the structure, which DFT may not use (3 atoms): 12 s on 4 vCPUs (AMD EPYC).", "PBEsol single point, 11 runs (spin-polarised): from 2 s (3 atoms, 98 k-points, light settings) to 15 s (12 atoms, 32 k-points, light settings) on 4 vCPUs (Intel Xeon), summing to 79 s.", "PBEsol relaxation, 3 runs (spin-polarised): from 13 s (3 atoms, 108 k-points, 11 steps) to 28 s (6 atoms, 80 k-points, 10 steps) on 4 vCPUs, summing to 62 s.", "PBEsol relaxation, 3 runs (spin-polarised): from 17 s (6 atoms, 400 k-points, 2 steps) to 29 s (12 atoms, 36 k-points, 12 steps) on 16 vCPUs (Intel Xeon), summing to 66 s.", "PBEsol single point with band energies, 3 runs (12 atoms, 200 k-points, spin-polarised): from 10 s (bands at 25 k-points) to 34 s (bands at 86 k-points) on 16 vCPUs, summing to 58 s.", "Together these used 43 vCPU-minutes."]}}